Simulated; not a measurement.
{"formula": "HfZrO4", "space_group": "Cmmm", "property": "point defect", "of": {"defect": "interstitial H"}, "method": {"name": "r²SCAN supercell at one k-point, searched from several starting structures in PBEsol, corrected for its size, and set against HSE06's band edges, with the energies of the states that are stable or nearly so from a larger supercell of 144 atoms", "program": "VASP 6.6.1, with our DFT code for the band edges and the permittivity, and pydefect 0.10.1 for the correction", "known_error": "Hydrogen's levels were 0.07 eV from measured ones on average in eight semiconductors, though in wide gaps it came out deep where a shallow state is also seen; formation energies were 0.5 eV off for Schottky and Frenkel pairs, nearly all in halides, and a like calculation of neutral oxygen vacancies was 0.8 eV off; those tests had no larger supercell."}, "notes": ["Charges from +1 to −3 were calculated, in a supercell of 72 atoms whose images lie 9.7 Å apart. There, at one mean-value k-point, away from Γ, VASP relaxed 26 defect structures with PBEsol, and then, with r²SCAN, the best at each charge that the defect held. A relaxation stops, often at its first step in the second functional, once it is predicted to gain under 4 meV more in the first or 8 meV in the second, and that gain is counted. One that runs out of steps may have up to 50 meV left. The size correction (after Kumagai and Oba) uses a static permittivity of 27 to 32 by axis.", "A charge more negative than −1 would be unusual for this defect, and isn't counted. Its last electrons may be trapped on the host's atoms beside it. Whether a charge more negative than −1 is stable isn't known, since that turns on an energy that this method can't give.", "Only its likeliest places were calculated, so a lower one may have been missed. Only the nearest neighbours are listed, so longer bonds may be left out. HSE06 often makes so wide a gap too narrow, by a few tenths of an eV or, in the widest, by over 2 eV, so levels may lie further from one edge or both than is given, and one just inside the true gap may be missed. The edges' error also passes into the formation energies of charged states, and of those with a shallow or localised carrier.", "The remaining notes are on the crystal's structure and ground state.", "The gap in r²SCAN is typically 20 to 30% too narrow, by our tests."], "caution": "Some of these results are doubtful; see the notes after them.", "values": {"host_band_gap_eV": 5.3, "stable_charges": [1, -1], "further_charges_may_be_stable": true, "transition_levels": [{"charges": "+1/-1", "above_valence_band_eV": 3.96, "below_conduction_band_eV": 1.33}], "formation_energy_with_fermi_level_at_valence_band_top_eV": {"+1": -1.94, "-1": 5.98}, "formation_energy_with_fermi_level_in_mid_gap_eV": 0.71, "growth_for_these_energies": {"favours_the_defect": "most", "chemical_potentials_from_elements_at_0_K_eV": {"H": -0.71}, "in_equilibrium_with": ["H₂ gas at 1000 K and 1 bar"]}}, "structure": {"cell": {"a": 6.856, "b": 6.871, "c": 3.238}, "sites": [["Hf", "2a", 0, 0, 0], ["Zr", "2c", 0.5, 0, 0.5], ["O", "4g", 0.3043, 0, 0], ["O", "4j", 0, 0.1935, 0.5]], "relaxed_in": "r²SCAN", "starting_structure": "a calculated one from the Materials Project"}, "ground_state": {"method": "r²SCAN", "program": "our DFT code", "energy_above_hull_meV_per_atom": 52, "magnetic_order": "none"}, "notes_on_the_results": {"notes": ["Aligned by the mean electrostatic potential, HSE06's valence-band top lies 0.70 eV below r²SCAN's, and its conduction-band bottom 0.43 eV above r²SCAN's, whose gap is 4.17 eV with the supercell's settings. These values leave out spin–orbit coupling, which hardly changes the ground state's gap. Unless it is said below, a deep level stays put while those edges move, so its depth changes by that edge's shift.", "With r²SCAN, VASP also relaxed the states that are stable or nearly so in a larger supercell, of 144 atoms whose images lie 13.7 Å apart, and corrected them likewise. That changed their energies by −0.01 eV at +1, −0.01 eV at 0, −0.03 eV at −1, −0.06 eV at −2 and +0.15 eV at −3. The results include those changes, while the structures, the relaxation that follows a capture and any other state's energy are the first cell's. Counting from the valence-band top, the first cell alone gave (+1/−1) at 3.97 eV; (−1/−2) at 4.94 eV; (−2/−3) at 5.02 eV. Not all of that is settled. A still larger cell might move (−2/−3) by up to as much again, either way.", "The level (+1/−1) takes more than one electron at once (negative U), and there the charge 0 lies 0.82 eV higher with its electron self-trapped (and its self-interaction taken out).", "At a charge of +1, it has 1 O at 1.00 Å. At a charge of −1, it has 1 Hf at 1.94 Å, 2 Zr at 2.03 Å and 4 O at 2.07 to 2.32 Å. At a charge of −2, with one unpaired electron and 76% of the atoms' spin on two Zr, it has 1 Hf at 1.91 Å, 2 Zr at 2.06 to 2.09 Å and 3 O at 2.15 Å. At a charge of −3, it has 2 Hf at 2.03 to 2.42 Å, 4 O at 2.18 to 2.47 Å and 2 Zr at 2.20 to 2.38 Å, and one O atom has moved 1.0 Å away from it.", "The following capture's numbers are only for information, and aren't settled, since the energy of one of its two charges isn't. At a charge of −2 the defect can capture a hole from the valence-band top, which frees 4.91 eV. The atoms then move, by 1.6 amu^½ Å in mass-weighted distance, and give 0.81 eV to phonons, so the emission peaks at 4.10 eV. Of that relaxation, 0.33 eV is the correction for the cell's size, mostly for the ions' polarisation beyond it. The motion and its forces are only those within the cell. By the forces that set off that motion, the phonons' mean energy is 88 meV, and so the Huang–Rhys factor is 9.3. That makes the band 0.63 eV wide at half its height in the cold, and 0.65 eV at 300 K. The two states' parabolas cross 5.2 eV up, which is the classical barrier to capture without light. Any error in HSE06's gap passes into these energies.", "These numbers aren't settled, and are only for information. With the Fermi level at the valence-band top, the formation energy came out at 10.89 eV at a charge of −2 and 16.12 eV at −3. Counted from the valence-band top, the runs put the level (−1/−2) at 4.91 eV and the level (−2/−3) at 5.23 eV.", "With the Fermi level at the valence-band top, the formation energy is 2.84 eV at a charge of 0. By these runs that charge is never stable.", "H₂ is taken as no richer than at 1000 K and 1 bar, and all else is at 0 K. Steam and hydrogen's other gaseous compounds are counted only as solids at 0 K, so in a crystal that hydrogen reduces easily the true formation energy is higher. With the Fermi level less than 1.94 eV above the valence-band top its energy is below zero, so it would form until it had pushed the Fermi level back.", "The remaining notes are on the crystal's structure and ground state.", "Another structure of this formula, one from the Materials Project in space group I4_1md, lies 15 meV per atom below the crystal."]}, "run_times": {"this_property": ["Our DFT code, r²SCAN single point (6 atoms, 128 k-points): 6 s on 4 vCPUs (AMD EPYC).", "Our DFT code, HSE06 single point (6 atoms, 64 k-points): 6 s on 16 vCPUs (AMD EPYC).", "Our DFT code, r²SCAN single point with band energies (6 atoms, 216 k-points, bands at 4 k-points): 4 s on 4 vCPUs (AMD EPYC).", "Our DFT code, r²SCAN DFPT Γ-point phonons, permittivity and Born charges with their ground state (6 atoms, 128 k-points, 128-point k-mesh for the density and further k-points of its own for the field's response): 28 s on 4 vCPUs (AMD EPYC).", "pydefect, finite-size charge corrections, 42 runs: 2 to 4 s each on 4 vCPUs, summing to 94 s.", "Its runs, timed or not, include those on the perfect crystal, and any on an element, but not those behind its hull of competing phases."]}}